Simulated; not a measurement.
{"formula": "Y2Mo4O15", "space_group": "P2_1/c", "property": "each d shell's own U and V, and the gap and moments with them", "method": {"name": "linear response for U and V, starting from the crystal as relaxed in r²SCAN", "program": "dft", "settings": {"element": "Mo"}, "run_in": "PBEsol+U+V", "as_run": ["The DFT code calculated U and V by linear response in PBEsol, without spin and with no atom moved, and repeated that until they were self-consistent."], "by_quantity": ["band gap: PBEsol with its own U and V"], "in_general": "U, the repulsion within a d shell, and V, that with the ligands' p shells, come from their occupations' response to shifted levels, self-consistently in PBEsol, on the ground state's structure and magnetic order. A U belongs to its functional and orbitals, here the 2+ ions'. Gaps missed measured ones by 0.7 eV on average. A 3d oxide's valence top can be falsely O p, as in LiCoO₂. The DFT code calculates the states, their responses and each U and V. Our own scripts take means, gaps and orbitals' shares from its outputs, and the middle of any V that it gives only as a range.", "caveats": ["U and V are calculated, but the orbitals on which they act were chosen here partly for giving gaps nearer to some measured ones, perhaps including this crystal's."]}, "notes": ["The DFT code calculated U and V by linear response in PBEsol, without spin and with no atom moved, and repeated that until they were self-consistent."], "structure": {"cell": {"a": 6.818, "b": 9.605, "c": 10.587, "beta": 105.27}, "sites": [["Y", "4e", 0.2892, 0.0231, 0.7246], ["Mo", "4e", 0.1196, 0.0962, 0.1551], ["Mo", "4e", 0.4195, 0.7435, 0.9893], ["O", "2a", 0, 0, 0], ["O", "4e", 0.0523, 0.0292, 0.2914], ["O", "4e", 0.1108, 0.2227, 0.6461], ["O", "4e", 0.2557, 0.6352, 0.3843], ["O", "4e", 0.2814, 0.6529, 0.0821], ["O", "4e", 0.3767, 0.0567, 0.1812], ["O", "4e", 0.3802, 0.168, 0.9006], ["O", "4e", 0.4791, 0.1266, 0.6039]], "relaxed_in": "r²SCAN", "starting_structure": "a measured one from the Crystallography Open Database"}, "values": {"mean_U_by_linear_response_in_eV": 3.9, "mean_V_to_the_ligands_by_linear_response_in_eV": 0.98, "band_gap_by_PBEsol+U+V_in_eV": 4.0, "largest_moment_of_an_atom_by_PBEsol+U+V_in_μB": 0, "d_share_of_the_valence-band_top_by_PBEsol+U+V_in_%": 1}, "notes_on_the_results": {"notes": ["U: Mo1 4.00, Mo2 3.80 and Y 3.26 eV. V: Mo–O 1.02 eV at 1.74 Å and 0.67 eV at 2.51 Å, with 0.98 to 1.06 eV at lengths between; Y–O 1.22 eV at 2.26 Å and 1.03 eV at 2.36 Å, with 1.09 to 1.19 eV at lengths between.", "Raising the d levels of one Mo atom drives electrons out of its shell at 0.452 per eV with the potential held, and at 0.161 once the other electrons have responded, on average over the Mo atoms. U is roughly the difference of those two rates' reciprocals.", "Occupations of the natural d orbitals, out of 1: Mo1, 3.85 electrons, 0.41 × 2, 0.37 × 3 of each spin; Mo2, 3.86 electrons, 0.39 × 5 of each spin; Y, 1.14 electrons, 0.17, 0.13 × 2, 0.07 × 2 of each spin.", "Band gap: U and V give 4.00 eV, the same U alone gives 3.56 eV, and plain PBEsol gives 3.39 eV.", "Within 0.3 eV of the k-mesh's band edges, the valence band is 97% O p, and the conduction band 61% Mo d, 30% O p and 5% Y d. Here d is counted on the 2+ ions' orbitals."]}, "run_times": {"this_calculation": ["PBEsol+U+V self-consistent Hubbard parameters by DFPT with ground states and bands (42 atoms, 2×2×2 k-mesh, 2-point q-mesh): 16 min on 60 vCPUs (AMD EPYC)."]}}